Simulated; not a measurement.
{"formula": "CsKNpCl6", "space_group": "P-31c", "property": "relaxed structure and formation energy", "method": {"name": "r²SCAN+U (U = 1 eV on Np)", "program": "dft", "known_error": "On 18 oxides and halides of Np and Pu in our tests, each left out of the fit of its elements' energies, it missed measured formation enthalpies by 0.04 eV per atom on average, but, partly against estimated enthalpies, it put some halides 0.05 to 0.27 too low."}, "notes": ["A learned potential took the relaxation's first steps, and DFT finished it. No distortion of lower symmetry was looked for, except any that an order of spins or orbitals brings, so the crystal may be unstable against one.", "The values with spin–orbit coupling rest on a further run, with no atom moved and the spins started along c. All the others leave it out.", "The hull is built from a list of measured and predicted phases of these elements, in the same method. Most of those were relaxed by a learned potential and then loosely by DFT, which in a few left the potential's cell as it was.", "The energies of the metals with a U, and of O₂, F₂ and Cl₂, each have a shift that is fitted to measured formation enthalpies.", "In our tests on halides, partly against estimated enthalpies, the method favoured trivalent Np too much, by up to 0.25 eV per atom, which bears on the energy above the hull.", "The formation energy is relative to bcc Cs, bcc K, Np's fitted energy and Cl₂'s fitted energy.", "Our list of phases has no other structure of this formula, so none was compared.", "The moments on neptunium are the spins alone, without the orbital moment, which opposes the spin and is usually as large or larger. The real moments on neptunium, and their order, may be quite different, or they may vanish.", "Neptunium has no stable isotope, so this crystal is radioactive.", "The formation energy isn't corrected for spin–orbit coupling.", "In our tests on NpO₂ and PuO₂, the gap in r²SCAN+U was 0.9 to 1.4 eV too narrow (against the measured gaps in McCleskey et al., J. Appl. Phys. 113, 013515, 2013).", "With spin–orbit coupling a gap in r²SCAN+U is usually too narrow, so it needn't be nearer the real one than the gap without.", "r²SCAN+U can choose the wrong magnetic order, or give one to a crystal that really has none."], "caution": "Some of these results are doubtful; see the notes after them.", "values": {"formation_energy_eV_per_atom": -2.214, "energy_above_hull_meV_per_atom": 42, "band_gap_eV": 2.41, "gap_is_direct": false, "least_direct_gap_eV": 2.43, "density_g_per_cm3": 3.2, "volume_Å3_per_atom": 35.85, "magnetic_order": "ferromagnetic", "kind_of_order_is_decided_in_this_method": false, "net_moment_μB_per_formula_unit": 3.0, "band_gap_with_spin_orbit_eV": 2.22, "dimensions_of_bonding": 3, "is_polar": false, "nearest_neighbours_Å": {"Np–Cl": 2.62, "K–Cl": 3.22, "Cs–Cl": 3.5}, "neighbours": {"Cs": "6 Cl at 3.50 Å", "K": "6 Cl at 3.22 Å", "Np": "6 Cl at 2.62 Å [NpCl₆ octahedron, angles 85 to 94°]", "Cl": "1 Np at 2.62 Å, 1 K at 3.22 Å and 1 Cs at 3.50 Å"}, "lowest_mixture_of_other_formulas": [{"formula": "Cs2NpCl6", "space_group": "P-3m1", "share_of_atoms": 0.5, "formation_energy_eV_per_atom": -2.292, "structure_is_by_analogy": true}, {"formula": "K2NpCl6", "space_group": "P2_1/c", "share_of_atoms": 0.5, "formation_energy_eV_per_atom": -2.22, "structure_is_from": "Alexandria"}], "energy_above_that_mixture_meV_per_atom": 42}, "structure": {"cell": {"a": 8.18, "c": 11.134}, "sites": [["Cs", "2c", "1/3", "2/3", 0.25], ["K", "2b", 0, 0, 0], ["Np", "2d", "2/3", "1/3", 0.25], ["Cl", "12i", 0.0802, 0.3946, 0.6157]], "relaxed_in": "r²SCAN+U (U = 1 eV on Np)", "before_relaxation": {"source": "a calculated one from the Alexandria database", "space_group": "P-31c", "cell": {"a": 8.182, "c": 11.799}, "sites": [["Cs", "2c", "1/3", "2/3", 0.25], ["K", "2b", 0, 0, 0], ["Np", "2d", "2/3", "1/3", 0.25], ["Cl", "12i", 0.0798, 0.3955, 0.6227]]}}, "notes_on_the_results": {"notes": ["The magnetic order is undecided, since the lowest states are too close to rank with confidence. The spins lie 7.3 Å or more apart and hardly couple, so they would be paramagnetic at all but the lowest temperatures.", "The gap depends on the order: in r²SCAN+U and on the same k-points, another state, with opposed spins and no net moment, has a gap that is 0.10 eV wider.", "Occupations of the f shells' natural orbitals, out of 1 for each spin, with U = 1 eV on Np: Np, majority 1.00 × 3, 0.15, 0.14 × 2, 0.00 and minority 0.10, 0.09 × 2, 0.03 × 3, 0.00. These 5f orbitals are found without spin–orbit coupling, which would mix them, so the real states are combinations of them.", "The electrons with a U may settle in several states, and this is the lowest that a search found in this cell.", "The band gap is indirect, from Γ to a point near k = (0.33, 0.33, 0.03). Both edges of the gap belong to the majority spin. The least direct gap within one spin lies at Γ. Here k is in the reciprocal axes of the conventional cell."]}, "run_times": {"relaxation_and_ground_state": ["The learned potential PET-OMat, first guess at the structure, which DFT may not use (18 atoms): 13 s on 4 vCPUs (AMD EPYC).", "r²SCAN+U single point, 12 runs (18 atoms): from 29 s (12 k-points, light settings) to 7.7 min (18 k-points, spin-polarised) on 4 vCPUs (Intel Xeon), summing to 24 min.", "r²SCAN+U single point, 3 runs (36 atoms, spin-polarised, light settings): from 11 s (6 k-points) to 56 s (16 k-points) on 16 vCPUs, summing to 1.8 min.", "r²SCAN+U search for the lowest filling of the orbitals, 2 runs (18 atoms, spin-polarised, light settings): 38 s (2×2×2 k-mesh) and 4.9 min (3 k-points) on 4 vCPUs (Intel Xeon).", "r²SCAN+U relaxation, 3 runs (18 atoms, spin-polarised): from 73 s to 1.7 min (both of those: 81 k-points, 2 steps) on 16 vCPUs (Intel Xeon), summing to 4.3 min.", "r²SCAN+U single point with band energies, 3 runs (18 atoms, spin-polarised): from 40 s (12 k-points, bands at 12 k-points) to 95 s (81 k-points, bands at 35 k-points) on 16 vCPUs (Intel Xeon), summing to 3.3 min.", "r²SCAN+U+SOC single point with band energies, 2 runs (18 atoms, 12 k-points): 3.6 min (bands at 12 k-points) and 6.5 min (with a search for the band edges over many further k-points) on 16 vCPUs (Intel Xeon).", "Together these used 7.2 vCPU-hours."]}}